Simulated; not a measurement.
{"material": "amorphous Sb₅₂Te₄₈", "nominal_atomic_percent": {"Sb": 52.0, "Te": 48.0}, "how_its_cells_were_made": "A learned potential (a NEP) cooled 6 melts of about 100 atoms (starting temperature 1200 K) at 2.1 to 6.3 K/ps, under 0.3 GPa, and another, PET-MAD, annealed them. VASP, in r²SCAN+rVV10 without spin, then relaxed each glass's atoms and volume at 0 K. The melts were cooled under a load, which was chosen to bring six trial glasses near their measured densities. So fast a quench leaves more disorder than a real glass has, and the composition may really crystallise or unmix.", "cell": "Number 1 of 6. One cell's values scatter about the glass's.", "atoms_in_the_cell": {"Sb": 52, "Te": 48}, "structure": {"method": "A learned potential's quench, last relaxed in r²SCAN+rVV10 by our DFT code.", "cubic_cell_side_angstrom": 15.017, "positions_angstrom": {"Sb": [[1.38, 8.54, 0.75], [10.9, 7.46, 12.96], [1.7, 6.98, 4.73], [3.88, 8.7, 2.29], [12.32, 8.18, 10.5], [11.39, 3.03, 6.42], [13.78, 13.45, 10.92], [0.35, 13.78, 3.93], [8.71, 13.03, 3.73], [6.82, 0.55, 14.94], [5.41, 4.54, 13.32], [9.4, 0.12, 1.34], [4.4, 5.55, 8.88], [8.26, 4.5, 1.6], [14.43, 10.16, 5.0], [14.21, 3.07, 3.15], [3.39, 11.22, 4.49], [2.8, 1.51, 10.38], [9.25, 9.89, 12.93], [10.48, 4.79, 8.96], [9.4, 9.24, 9.03], [14.89, 9.15, 11.54], [5.44, 4.78, 4.4], [4.25, 0.29, 3.44], [5.09, 10.22, 8.33], [3.21, 2.95, 14.45], [11.09, 1.64, 3.87], [8.63, 7.29, 0.72], [9.51, 10.39, 4.9], [6.03, 11.16, 5.71], [11.2, 2.17, 14.9], [10.04, 2.38, 10.55], [2.19, 5.23, 0.9], [13.99, 2.04, 8.93], [12.39, 5.41, 4.86], [5.42, 12.8, 11.68], [13.76, 12.2, 14.85], [3.86, 7.91, 10.61], [7.23, 5.7, 8.37], [14.68, 5.96, 6.61], [13.45, 8.53, 7.23], [11.26, 8.72, 1.69], [11.9, 3.65, 12.41], [2.46, 2.26, 6.21], [9.66, 13.74, 11.67], [8.76, 14.6, 7.52], [5.74, 10.12, 0.51], [1.26, 4.35, 12.47], [4.51, 14.95, 8.47], [14.01, 1.59, 0.57], [3.02, 13.07, 14.93], [6.61, 13.96, 5.47]], "Te": [[4.6, 6.97, 5.95], [14.27, 1.11, 5.16], [11.09, 4.58, 1.58], [14.13, 2.01, 11.82], [10.0, 10.93, 0.43], [5.38, 2.48, 1.63], [13.05, 14.15, 1.82], [11.64, 14.43, 13.51], [7.71, 12.84, 13.59], [1.26, 7.57, 9.64], [7.44, 8.25, 7.18], [8.59, 6.07, 10.86], [2.05, 9.49, 6.37], [0.63, 14.76, 8.98], [0.57, 13.67, 13.23], [3.8, 10.74, 13.21], [8.6, 2.37, 6.94], [1.98, 3.86, 3.62], [7.37, 8.78, 2.74], [1.95, 0.34, 1.73], [5.2, 2.64, 6.56], [6.73, 8.08, 13.74], [6.86, 0.01, 9.97], [14.76, 11.15, 9.55], [7.17, 10.68, 10.21], [0.98, 11.28, 1.52], [7.91, 2.79, 13.55], [13.09, 5.51, 9.91], [11.97, 10.94, 3.45], [8.32, 1.76, 3.37], [10.83, 14.19, 5.27], [1.62, 3.58, 8.61], [3.11, 6.64, 13.1], [8.22, 5.36, 4.37], [11.25, 11.41, 11.29], [11.01, 7.51, 6.25], [4.9, 6.15, 1.7], [10.57, 11.25, 7.43], [11.52, 0.31, 9.18], [4.15, 0.06, 12.96], [2.77, 13.78, 5.65], [13.04, 8.49, 14.52], [14.13, 12.54, 6.41], [5.22, 3.42, 10.73], [14.49, 4.81, 14.58], [3.35, 12.44, 9.41], [14.63, 7.45, 2.72], [5.34, 13.06, 1.99]]}}, "density": {"method": "The volume that VASP's r²SCAN+rVV10 gave after the learned potential's quench.", "known_error": "It was about 4% under the measured density in 32 chalcogenide glasses and films.", "g_per_cm3": 6.11}, "thermal_conductivity": {"method": "Calculated by the harmonic theory of Allen and Feldman, in r²SCAN+rVV10 without spin, by our plane-wave PAW DFT code. That relaxed the cell's atoms again at its volume, to 0.003 eV/Å, and found its force constants by perturbation theory, at 300 eV and Γ. They were interpolated to 4×4×4 wavevectors. The long-ranged forces of the Born charges are left out in this cell, where the filled and empty levels at that k-point, which may be a defect's, lie within 0.5 eV, and the levels there are smeared by 0.05 eV. A mode's diffusivity sums its couplings to the others by the heat flux, and we gave that sum's delta function a Gaussian's standard deviation of 0.27 meV, which is four spacings of the lower half of the modes. The modes have Bose–Einstein statistics, and the structure is frozen at every temperature. Anharmonicity, the long free paths of sound waves, any electrons' heat and a film's interfaces are left out.", "known_error": "It usually reads low, and it failed its check on changes. For about 35 chalcogenide glasses and films at room temperature, it gave a median of about 0.75 of the measured value, and 0.6 to 1.15 for eight in ten. Most bulk selenides read about 0.7, as did Ge₂Sb₂Te₅, the best-measured film, while one laboratory's films and two Te-rich glasses mostly read high. It followed the changes among bulk Ge–Ga–Se glasses, but among like tellurides it did worse than assuming none. Other temperatures are unchecked, and many such glasses soften or crystallise below 600 K.", "at_300_k_w_per_m_k": 0.173, "along_x_y_and_z_at_300_k_w_per_m_k": [0.18, 0.173, 0.165], "by_temperature_w_per_m_k": {"100 K": 0.162, "150 K": 0.168, "200 K": 0.171, "250 K": 0.172, "300 K": 0.173, "400 K": 0.174, "500 K": 0.174, "600 K": 0.174}}, "notes_on_the_results": {"remarks": ["6 of the 6 melts showed Bragg peaks at first, and ended amorphous only when cooled again, faster."]}, "run_times": ["r²SCAN+rVV10 relaxation, perturbation theory and Allen–Feldman sums in our DFT code (100 atoms): 3,029 s on 16 vCPUs (AMD EPYC)."]}